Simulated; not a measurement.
{"formula": "Ag3Br2Cl3", "space_group": "Cm", "property": "band gap", "method": {"name": "HSE06, without phonons or spin–orbit coupling, but for the values that name the coupling", "program": "dft", "known_error": "In our tests on 80 compounds of Cu or Ag, HSE06 missed the measured gap by 0.35 eV on average, and was usually too narrow."}, "notes": ["HSE06's band edges were sought on its k-mesh, at points where the ground state's bands lie at or near their edges, and where its own levels pointed to a narrower gap. So a place that symmetry doesn't fix is usually taken from those bands, and is only rough.", "The change that spin–orbit coupling makes to the gap is from HSE06 made self-consistent with it.", "Coordinates of k are in the reciprocal axes of the conventional cell."], "caution": "The crystal's structure or ground state is in some doubt; see the notes after the results.", "structure": {"cell": {"a": 11.3, "b": 6.051, "c": 12.069, "beta": 91.05}, "sites": [["Ag", "2a", 0, 0, 0], ["Ag", "2a", -0.0019, 0, 0.6176], ["Ag", "2a", 0.0598, 0, 0.3077], ["Ag", "2a", 0.6103, 0, 0.8079], ["Ag", "2a", 0.6584, 0, 0.5007], ["Ag", "2a", 0.6694, 0, 0.1132], ["Br", "2a", 0.1933, 0, 0.1288], ["Br", "2a", 0.4717, 0, 0.6275], ["Br", "2a", 0.477, 0, 0.9842], ["Br", "2a", 0.8758, 0, 0.4328], ["Cl", "2a", 0.0805, 0, 0.8096], ["Cl", "2a", 0.1757, 0, 0.4876], ["Cl", "2a", 0.5859, 0, 0.3061], ["Cl", "2a", 0.7841, 0, 0.935], ["Cl", "2a", 0.7762, 0, 0.6765], ["Cl", "2a", 0.8888, 0, 0.1764]], "relaxed_in": "r²SCAN+rVV10", "starting_structure": "a calculated one from the Alexandria database"}, "values": {"band_gap_eV": 0.39, "gap_type": "indirect", "valence_top_at": "near k = (0, 0.4, 0.5)", "conduction_bottom_at": "zone-boundary point k = (1, 0, −0.5)", "least_direct_gap_eV": 0.44, "least_direct_gap_at": "zone-boundary point k = (1, 0, −0.5)", "band_gap_with_spin_orbit_eV": 0.34, "least_direct_gap_with_spin_orbit_eV": 0.42}, "ground_state": {"method": "r²SCAN+rVV10", "program": "dft", "energy_above_hull_meV_per_atom": 37, "band_gap_eV": 0.15, "magnetic_order": "none"}, "notes_on_the_results": {"notes": ["The remaining notes are on the crystal's structure and ground state.", "The crystal's relaxation moved far from the starting structure.", "Another structure of this formula, one from Alexandria in space group Cm too but with its atoms arranged differently, lies 9 meV per atom below the crystal."]}, "run_times": {"this_property": ["HSE06 single point with band energies, 4 runs (16 atoms, 50 k-points): from 63 s (bands at 6 k-points) to 89 s (bands at 12 k-points) on 32 vCPUs (Intel Xeon), summing to 5.3 min.", "HSE06 single point with band energies, 2 runs (16 atoms, 9 k-points): 27 s (bands at 5 k-points) and 52 s (bands at 13 k-points) on 16 vCPUs.", "HSE06 single point (16 atoms, 50 k-points): 53 s on 32 vCPUs (Intel Xeon).", "HSE06 single point (16 atoms, 9 k-points): 22 s on 16 vCPUs (Intel Xeon).", "r²SCAN+SOC single point with band energies (16 atoms, 30 k-points, with a search for the band edges over many further k-points): 72 s on 16 vCPUs (Intel Xeon).", "HSE06+SOC single point with band energies, 4 runs (16 atoms, 9 k-points): from 3.1 min (bands at 4 k-points) to 7.7 min (bands at 15 k-points) on 32 vCPUs (Intel Xeon), summing to 24 min.", "r²SCAN single point (16 atoms, 24 k-points): 26 s on 4 vCPUs (Intel Xeon).", "r²SCAN single point (16 atoms, 96 k-points): 19 s on 16 vCPUs (Intel Xeon).", "r²SCAN single point with band energies, 5 runs (16 atoms, 60 k-points): from 14 s (bands at 62 k-points) to 49 s (bands at 117 k-points) on 16 vCPUs, summing to 2.3 min.", "Together these used 18 vCPU-hours."]}}